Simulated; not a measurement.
{"formula": "La2TaPt4Ge3", "space_group": "P-4m2", "property": "relaxed structure and formation energy", "method": {"name": "r²SCAN", "program": "dft", "known_error": "On alloys and other crystals with few anions or none in our tests, it missed measured formation enthalpies by 0.05 eV per atom and volumes by 1.5% on average. Its competing phases and elements may have used any of our builds. Put on one zero, their energies agreed within 0.13 meV per atom in nine of ten, but about one magnetic run in fifty ended in another state."}, "notes": ["A learned potential took the relaxation's first steps, and DFT finished it. No distortion of lower symmetry was looked for, except any that an order of spins or orbitals brings, so the crystal may be unstable against one.", "The values with spin–orbit coupling rest on a further run, with no atom moved. All the others leave it out.", "The hull is built from a list of measured and predicted phases of these elements, in the same method. Most of those were relaxed by a learned potential and then loosely by DFT, which in a few left the potential's cell as it was.", "In our tests the cohesive energies of 22 transition metals missed by 0.4 eV per atom on average, and a compound carries its elements' errors in proportion.", "The states at the Fermi level are averaged over about 0.1 eV.", "A label such as Pt1 counts that element's sites, in the structure's order.", "Our list of phases has no other structure of this formula, so none was compared."], "structure": {"cell": {"a": 4.358, "c": 10.438}, "sites": [["La", "2g", 0, 0.5, 0.2563], ["Ta", "1a", 0, 0, 0], ["Pt", "1c", 0.5, 0.5, 0.5], ["Pt", "1d", 0, 0, 0.5], ["Pt", "2g", 0, 0.5, 0.8683], ["Ge", "1b", 0.5, 0.5, 0], ["Ge", "2g", 0, 0.5, 0.6291]], "relaxed_in": "r²SCAN", "before_relaxation": {"source": "a calculated one from the Alexandria database", "space_group": "P-4m2", "cell": {"a": 4.405, "c": 10.394}, "sites": [["La", "2g", 0, 0.5, 0.2555], ["Ta", "1a", 0, 0, 0], ["Pt", "1c", 0.5, 0.5, 0.5], ["Pt", "1d", 0, 0, 0.5], ["Pt", "2g", 0, 0.5, 0.8682], ["Ge", "1b", 0.5, 0.5, 0], ["Ge", "2g", 0, 0.5, 0.6276]]}}, "values": {"formation_energy_eV_per_atom": -0.951, "energy_above_hull_meV_per_atom": 73, "cohesive_energy_eV_per_atom": 5.97, "band_gap_eV": 0.0, "states_at_fermi_level_per_eV_per_atom": 0.7, "unenhanced_sommerfeld_coefficient_mJ_per_K2_per_mol_of_atoms": 1.65, "density_g_per_cm3": 12.21, "volume_Å3_per_atom": 19.82, "magnetic_order": "none", "formation_energy_with_spin_orbit_eV_per_atom": -0.941, "band_gap_with_spin_orbit_eV": 0.0, "states_at_fermi_level_with_spin_orbit_per_eV_per_atom": 0.71, "dimensions_of_bonding": 3, "is_polar": false, "nearest_neighbours_Å": {"Pt–Ge": 2.5, "Ta–Pt": 2.58, "La–Ge": 3.31}, "neighbours": {"La": "6 Ge (4 at 3.31 and 2 at 3.45 Å), 8 Pt (4 at 3.34 and 4 at 3.35 Å) and 2 Ta at 3.45 Å [1 more Ge at 3.89 Å]", "Ta": "4 Pt at 2.58 Å, 4 Ge at 3.08 Å and 4 La at 3.45 Å [distorted cuboctahedron]", "Pt1 and Pt2": "4 Ge at 2.56 Å, 4 Pt at 3.08 Å and 4 La at 3.35 Å", "Pt3": "3 Ge (1 at 2.50 and 2 at 2.58 Å), 2 Ta at 2.58 Å and 4 La at 3.34 Å", "Ge1": "4 Pt at 2.58 Å, 4 Ta at 3.08 Å and 4 La at 3.45 Å [distorted cuboctahedron]", "Ge2": "5 Pt (1 at 2.50 and 4 at 2.56 Å) and 4 La at 3.31 Å [1 more La at 3.89 Å]"}, "lowest_mixture_of_other_formulas": [{"formula": "LaPt2Ge2", "space_group": "P2_1/c", "share_of_atoms": 0.385, "formation_energy_eV_per_atom": -1.045, "structure_is_from": "the Materials Project"}, {"formula": "LaPtGe", "space_group": "I4_1md", "share_of_atoms": 0.369, "formation_energy_eV_per_atom": -1.206, "structure_is_from": "the Materials Project"}, {"formula": "TaPt2", "space_group": "Cmcm", "share_of_atoms": 0.185, "formation_energy_eV_per_atom": -0.817, "structure_is_from": "the Materials Project"}, {"formula": "Ta5Ge3", "space_group": "I4/mcm", "share_of_atoms": 0.061, "formation_energy_eV_per_atom": -0.418, "structure_is_from": "our own calculations"}], "energy_above_that_mixture_meV_per_atom": 73}, "notes_on_the_results": {"notes": ["The formation energy is relative to double hcp La, bcc Ta, fcc Pt and diamond Ge.", "No lower state came from starting with parallel spins."]}, "run_times": {"relaxation_and_ground_state": ["The learned potential PET-MAD, first guess at the structure, which DFT may not use (10 atoms): 11 s on 4 vCPUs (Intel Xeon).", "r²SCAN single point, 5 runs (10 atoms): from 9 s (192 k-points, light settings) to 20 s (192 k-points, spin-polarised, light settings) on 4 vCPUs (AMD EPYC), summing to 79 s.", "r²SCAN relaxation (10 atoms, 196 k-points, 6 steps): 16 s on 16 vCPUs (AMD EPYC).", "r²SCAN single point with band energies (10 atoms, 256 k-points, bands at 115 k-points): 17 s on 16 vCPUs (AMD EPYC).", "r²SCAN single point with density of states (10 atoms, 147 k-points, 1,176-point k-mesh for the density of states): 9 s on 16 vCPUs (AMD EPYC).", "r²SCAN+SOC single point with density of states (10 atoms, 147 k-points, 1,176-point k-mesh for the density of states): 47 s on 16 vCPUs (Intel Xeon).", "Together these used 30 vCPU-minutes."]}}